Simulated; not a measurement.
{"molecule": "LaCl2", "what": "The cross section and rate for the ionisation of lanthanum dichloride by electrons, with its polarisability, in the gas", "formula": "Cl2La", "about": "Each species is calculated as one molecule in vacuum, in its lowest form found. Molecules are chosen to fill series, and some have never been made.", "series": ["The ions of MCl2, in the gas", "The ions of LaX2, in the gas", "The ions of LaClₙ, in the gas"], "method": {"structure": "The lowest form found of the neutral, a doublet, from starts that the learned potential OrbMol-v2 proposed. It was relaxed in ωB97X-D3(BJ), in PySCF.", "cross_section": "The binary-encounter-Bethe (BEB) model of Kim and Rudd (Phys. Rev. A 50, 3954), a formula with no fitted constant, on the binding and kinetic energies of Hartree–Fock orbitals from PySCF 2.15.1. Those are in def2-TZVP. The level with the largest share (98%) of the orbital that ωB97X-D3(BJ)'s ion lacks is moved to ωB97M-V's vertical ionisation energy, as is any that lies above that, and the others keep Hartree–Fock's energies, which are often too deep. The rates depend strongly on those levels, so they're rougher than the peak. It's the total over all the ions that a collision gives, but leaves out excitation followed by autoionisation. Orbitals of like energies are listed together. Atoms beyond Ne have that basis uncontracted, and SBKJC core potentials, after Huo and Kim (Chem. Phys. Lett. 319, 576). Ionisation from those cores is left out.", "on_G₀W₀'s_levels": "The same sum, on ωB97X-D3(BJ)'s orbitals in that basis, with their binding energies from PySCF's G₀W₀ (density-fitted, by analytic continuation), and with no level moved. Each estimates a band of the photoelectron spectrum, without spin–orbit coupling, though beyond about 20 eV a real band often breaks up into satellites. Levels that DFT puts deeper than 40 eV only keep DFT's energies, and are marked so. A level's make-up is Löwdin's, in the free atoms' orbitals. Each spin has levels of its own, which only roughly stand for the ion's multiplets.", "dipole_and_polarisability": "ωB97M-V without its VV10 term, in PySCF, with all electrons in x2c-TZVPPall and diffuse functions. The polarisability is the electronic part alone, from the dipole in small static fields."}, "checks_against_measurements": ["On 1 measured peak cross section of a transition metal's compound, BEB on Hartree–Fock's levels is off by 0.30 Å² (2.0%), but that is too few to judge. BEB on G₀W₀'s levels is off by 9.7%.", "The rates, and the cross sections away from the peak, aren't checked.", "On 23 measured first photoelectron bands of transition metals' compounds (mostly closed shells), G₀W₀ is off by a mean of 0.25 eV (2.6%) and at most 0.7 eV, which passes the limit of 5% that was set beforehand. Their deeper levels aren't checked.", "On 16 measured polarisabilities (of hydrides, halides, three metallocenes and OsO4), ωB97M-V is off by a mean of 0.31 Å³ (3.6%), which passes the limit of 6% that was set beforehand, as do its trends. It had no case like this one, so this counts as unchecked."], "vertical_ionisation_energy_eV": {"ωB97M-V": 5.95, "PBE0-D3(BJ)": 6.06, "r²SCAN-D4": 6.04, "B2GP-PLYP-D3(BJ)": 6.04, "CCSD(T)": 6.03}, "Hartree–Fock_orbitals_[binding_eV,kinetic_eV,electrons]": [[6.1, 10.0, 1, "moved to the ionisation energy"], [11.9, 22.6, 4], [12.2, 21.8, 4], [12.6, 24.0, 2], [12.9, 23.1, 2], [26.7, 21.1, 2], [27.4, 19.6, 2], [29.0, 24.3, 2], [30.0, 19.7, 2], [30.7, 17.9, 2], [50.0, 17.1, 2]], "BEB_cross_section_Å²": {"8 eV": 0.896, "10 eV": 1.6, "12 eV": 2.11, "15 eV": 4.19, "20 eV": 7.09, "30 eV": 10.1, "50 eV": 12.3, "70 eV": 12.4, "100 eV": 11.6, "200 eV": 8.75, "500 eV": 4.93, "1000 eV": 2.94}, "its_peak": {"eV": 61, "Å²": 12.5}, "BEB_rate_coefficient_for_Maxwellian_electrons_m³_per_s": {"kT = 2 eV": {"value": 2e-15, "with_the_methods'_highest_and_lowest_ionisation_energies": [1.8e-15, 2e-15]}, "kT = 3 eV": {"value": 8.2e-15, "with_the_methods'_highest_and_lowest_ionisation_energies": [7.8e-15, 8.2e-15]}, "kT = 5 eV": {"value": 3.2e-14, "with_the_methods'_highest_and_lowest_ionisation_energies": [3.1e-14, 3.2e-14]}, "kT = 10 eV": {"value": 1.2e-13, "with_the_methods'_highest_and_lowest_ionisation_energies": [1.2e-13, 1.2e-13]}}, "on_G₀W₀'s_levels": {"G₀W₀_levels_[binding_eV,kinetic_eV,electrons,make-up]": [[6.1, 11.8, 1, "55% La 6s, 38% La 5d"], [11.2, 22.8, 4, "97% Cl 3p"], [11.4, 22.0, 4, "90% Cl 3p"], [11.7, 23.9, 2, "85% Cl 3p"], [11.9, 23.0, 2, "86% Cl 3p"], [23.0, 19.1, 2, "74% Cl 3s"], [23.4, 17.1, 2, "80% Cl 3s"], [26.5, 24.3, 2, "100% La 5p"], [27.1, 20.1, 2, "77% La 5p"], [27.1, 22.2, 2, "88% La 5p"], [45.0, 17.3, 2, "99% La 5s", "DFT's"]], "BEB_cross_section_Å²": {"8 eV": 0.732, "10 eV": 1.37, "12 eV": 2.23, "15 eV": 4.77, "20 eV": 7.91, "30 eV": 11.4, "50 eV": 13.8, "70 eV": 13.8, "100 eV": 12.9, "200 eV": 9.62, "500 eV": 5.39, "1000 eV": 3.2}, "its_peak": {"eV": 60, "Å²": 13.9}, "BEB_rate_coefficient_for_Maxwellian_electrons_m³_per_s": {"kT = 2 eV": 1.8e-15, "kT = 3 eV": 8.2e-15, "kT = 5 eV": 3.4e-14, "kT = 10 eV": 1.3e-13}, "agreement": "Its first level, at 6.09 eV, is 2% above ωB97M-V's vertical ionisation energy. Its peak is 12% above that on Hartree–Fock's levels, and its rate at kT = 3 eV is within 1% of theirs."}, "in_ωB97M-V": {"dipole_moment_D": 4.91, "mean_polarisability_Å³": "It has no value, since the dipole didn't change linearly with the field."}, "atoms_in_ωB97X-D3(BJ)_Å": "La 0.000 0.000 0.000; Cl -2.389 -0.683 0.634; Cl 1.271 -1.598 -1.552", "run_times": ["ωB97X-D3(BJ) relaxations of a neutral species, with its vibrations, and its single points in four functionals and with spin–orbit coupling, and its ions at that structure, its Hartree–Fock orbitals and its dipole in small fields, in PySCF (3 atoms): 369 s on 4 vCPUs (AMD EPYC).", "ωB97X-D3(BJ) single points of a neutral and its cation, with the neutral's Hartree–Fock orbitals and G0W0 levels, in PySCF (3 atoms): 42 s on 4 vCPUs (AMD EPYC)."]}